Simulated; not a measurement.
{"material": "Sr₀.₅Pb₀.₅Sn₀.₇₅Ti₀.₂₅O₃/KTaO₃ on KTaO₃(001)", "family": "junctions of perovskite oxides", "design": {"substrate": "KTaO3", "face": "001", "first": "Sr0.5Pb0.5Sn0.75Ti0.25O3", "second": "KTaO3"}, "junction": "Sr₀.₅Pb₀.₅Sn₀.₇₅Ti₀.₂₅O₃/KTaO₃ on KTaO₃(001)", "structure": "perovskite", "substrate": "KTaO₃", "face": "(001)", "method": {"program": "dft", "version": "0.2.0 for most permittivities and relaxations of superlattices", "settings": "PAW at 520 eV. Each layer is relaxed in r²SCAN as a strained bulk crystal. Its band edges are those of a dielectric-dependent hybrid, which is PBE0 with its share of exact exchange set once to the inverse of the layer's electronic permittivity in r²SCAN. r²SCAN adds the shifts from a finer k-mesh and from spin–orbit coupling. The potentials at the atoms of an r²SCAN superlattice line up the two layers, whose middles are held while the interfaces relax, and the barriers are the mean of its two interfaces'."}, "check_against_measurements": {"summary": "The barrier for holes was compared with five measured junctions (Schafranek et al., 2011; Treske et al., 2015; Baniecki et al., 2017; Kim et al., 2019; Hoffmann et al., 2026), which are too few for a verdict. Two of the five are photoemission values that their authors think 0.3 and 0.4 eV too small, and two more junctions were left out since laboratories disagree. Its mean error was 0.58 eV in a value, more than the measured values' mean size of 0.34 eV, and 0.43 eV in a change between two junctions, which beats predicting no change (0.73 eV) only through one of the five. Two barriers calculated as 1.1 eV were measured as 0.16 and 0.30 eV, and one calculated as −0.54 eV as 0.15 eV. HSE06, which hadn't been chosen beforehand, did better on the same five, with 0.37 eV in a value and 0.16 eV in a change. The barrier for electrons did worse than predicting no change, with a mean error of 1.2 eV on six junctions, whose values were derived from valence offsets and gaps, or from tunnelling fits that their authors call underestimates (Kim et al., 2017 and 2019; Cho et al., 2021). Alloys and the gaps are unchecked.", "properties": {"barrier for holes": {"bar": "missed, with too few cases, an error in a change of 0.43 eV, against a bar of 0.35 and 0.73 for predicting no change, and an error in a value of 0.58 eV, against a bar of 0.17", "least_change_taken_as_resolved": "0.75 eV"}}, "failed": {"barrier for electrons": "an error in a change of 0.83 eV, against a bar of 0.13 and 0.27 for predicting no change"}}, "warnings": "An alloy is one small ordered cell, the interfaces are undoped, and the atoms don't vibrate. Whether a layer could be grown, or would relax its strain, separate or take another structure, is untested. Each bulk layer keeps a centre of inversion, so a ferroelectric is calculated unpolarised. The superlattice's free planes can polarise. In five junctions with a titanate, barring their moves in the plane changed the r²SCAN line-up by up to 0.05 eV. Relaxed in the DFT code's r²SCAN, eleven alloys' lattice constants lay from 0.1% below to 0.8% above the interpolated ones, so an alloy's strains can be out by that much. Two B cations in equal amounts are in rock-salt order, whose gap may be far from a random alloy's. The layers share an AO plane at one interface and a BO₂ plane at the other, and the barriers are the mean of the two. Those planes leave no charge even where the cations' valences differ, so any electron gas is left out.", "definitions": "The barrier for electrons is the second layer's conduction edge less the first's, and that for holes is the first's valence edge less the second's. Of the four methods, the last is the result, and the only one that the check against measurements speaks of. The substrate only sets the lattice in the plane. Strain is positive under tension, against a lattice that in an alloy is interpolated linearly between calculated ones.", "barriers_from_the_first_layer_into_the_second_eV": {"r²SCAN": {"electrons": -0.916, "holes": 0.653}, "HSE06": {"electrons": -1.045, "holes": 0.854}, "dielectric-dependent hybrid": {"electrons": -0.999, "holes": 0.848}, "that hybrid with spin–orbit coupling": {"electrons": -1.051, "holes": 0.855}}, "calculated_alignment": "staggered (type II)", "layers": [{"material": "Sr₀.₅Pb₀.₅Sn₀.₇₅Ti₀.₂₅O₃", "is_an_ordered_model_of_an_alloy": true, "strains_along_the_cell_vectors_in_the_plane_percent": [-0.86, -0.86], "principal_strains_in_the_plane_percent": [-0.86, -0.86], "strain_along_the_growth_percent": 1.09, "mean_bonds_A": {"Sn–O": 2.052, "Ti–O": 1.971}, "mean_B_O_B_angles_degrees": {"in the plane": 162.6, "across the plane": 166.3}, "electronic_permittivity_r2scan": 5.02, "share_of_exact_exchange": 0.199, "orbitals_of_the_edges_r2scan": {"valence": {"O 2s": 0.007, "O 2p": 0.7, "Sn 5p": 0.013, "Pb 6s": 0.278}, "conduction": {"O 2s": 0.05, "O 2p": 0.06, "Sn 5s": 0.007, "Sn 5p": 0.049, "Ti 3d": 0.686, "Sr 5s": 0.014, "Pb 6p": 0.133}}, "gap_eV": {"r²SCAN": 2.89, "HSE06": 3.771, "dielectric-dependent hybrid": 4.073, "that hybrid with spin–orbit coupling": 3.971}, "structure_before_relaxing_A": {"symbols": ["O", "O", "O", "O", "O", "O", "O", "O", "O", "O", "O", "O", "Sn", "Sn", "Sn", "Ti", "Sr", "Pb", "Sr", "Pb"], "cell": [[5.643, 0.0, 0.0], [0.0, 5.643, 0.0], [0.0, 0.0, 8.090863]], "positions": [[1.269675, 1.551825, -0.202289], [4.091175, 1.269675, 0.202289], [1.551825, 4.373325, -0.202289], [4.373325, 4.091175, 0.202289], [0.282125, 0.0, 2.022716], [2.539375, 2.8215, 2.022716], [1.269675, 1.551825, 4.247721], [4.091175, 1.269675, 3.843142], [1.551825, 4.373325, 4.247721], [4.373325, 4.091175, 3.843142], [-0.282125, 0.0, 6.068147], [3.103625, 2.8215, 6.068147], [0.0, 0.0, 0.0], [2.8215, 2.8215, 0.0], [0.0, 0.0, 4.045431], [2.8215, 2.8215, 4.045431], [2.8215, 0.0, 2.022716], [0.0, 2.8215, 2.022716], [2.8215, 0.0, 6.068147], [0.0, 2.8215, 6.068147]]}, "structure_after_relaxing_A": {"symbols": ["O", "O", "O", "O", "O", "O", "O", "O", "O", "O", "O", "O", "Sn", "Sn", "Sn", "Ti", "Sr", "Pb", "Sr", "Pb"], "cell": [[5.643, 0.0, 0.0], [0.0, 5.643, 0.0], [0.015334, -0.039795, 8.13643]], "positions": [[1.149691, 1.646691, 7.920431], [3.925258, 1.104578, 0.0338], [1.733076, 4.498627, 8.10263], [4.508643, 3.956513, 0.215999], [0.197135, 0.169674, 2.038477], [2.632856, 2.697739, 2.081119], [1.559029, 1.315151, 4.259418], [4.271515, 1.490886, 4.025594], [1.386819, 4.112319, 4.110836], [4.099305, 4.288054, 3.877012], [5.461199, -0.209469, 6.097953], [3.025477, 2.905465, 6.055311], [-0.0, -0.0, -0.0], [2.8215, 2.8215, -0.0], [0.007667, -0.019898, 4.068215], [2.829167, 2.801602, 4.068215], [2.830845, -0.016932, 2.08686], [0.070292, 2.753085, 2.092563], [2.827489, -0.022863, 6.04957], [-0.054958, 2.850119, 6.043867]]}}, {"material": "KTaO₃", "is_an_ordered_model_of_an_alloy": false, "strains_along_the_cell_vectors_in_the_plane_percent": [0.0, 0.0], "principal_strains_in_the_plane_percent": [0.0, 0.0], "strain_along_the_growth_percent": -0.0, "mean_bonds_A": {"Ta–O": 1.995}, "mean_B_O_B_angles_degrees": {"in the plane": 180.0, "across the plane": 180.0}, "electronic_permittivity_r2scan": 4.91, "share_of_exact_exchange": 0.204, "orbitals_of_the_edges_r2scan": {"valence": {"O 2p": 1.0}, "conduction": {"Ta 5d": 1.0}}, "gap_eV": {"r²SCAN": 2.626, "HSE06": 3.579, "dielectric-dependent hybrid": 3.922, "that hybrid with spin–orbit coupling": 3.775}, "structure_before_relaxing_A": {"symbols": ["O", "O", "O", "O", "O", "O", "O", "O", "O", "O", "O", "O", "Ta", "Ta", "Ta", "Ta", "K", "K", "K", "K"], "cell": [[5.643, 0.0, 0.0], [0.0, 5.643, 0.0], [0.0, 0.0, 7.98]], "positions": [[1.269675, 1.551825, -0.19951], [4.091175, 1.269675, 0.19951], [1.551825, 4.373325, -0.19951], [4.373325, 4.091175, 0.19951], [0.282136, 0.0, 1.995], [2.539364, 2.8215, 1.995], [1.269675, 1.551825, 4.18951], [4.091175, 1.269675, 3.79049], [1.551825, 4.373325, 4.18951], [4.373325, 4.091175, 3.79049], [-0.282136, 0.0, 5.985], [3.103636, 2.8215, 5.985], [0.0, 0.0, 0.0], [2.8215, 2.8215, 0.0], [0.0, 0.0, 3.99], [2.8215, 2.8215, 3.99], [2.8215, 0.0, 1.995], [0.0, 2.8215, 1.995], [2.8215, 0.0, 5.985], [0.0, 2.8215, 5.985]]}, "structure_after_relaxing_A": {"symbols": ["O", "O", "O", "O", "O", "O", "O", "O", "O", "O", "O", "O", "Ta", "Ta", "Ta", "Ta", "K", "K", "K", "K"], "cell": [[5.643, 0.0, 0.0], [0.0, 5.643, 0.0], [0.0, 0.0, 7.979833]], "positions": [[1.410542, 1.410984, 7.979311], [4.232042, 1.410516, 0.000522], [1.410958, 4.232484, 7.979311], [4.232458, 4.232016, 0.000522], [0.000791, -5.2e-05, 1.994958], [2.820709, 2.821448, 1.994958], [1.410542, 1.410984, 3.990439], [4.232042, 1.410516, 3.989395], [1.410958, 4.232484, 3.990439], [4.232458, 4.232016, 3.989395], [5.642209, 5.2e-05, 5.984875], [2.822291, 2.821552, 5.984875], [0.0, -0.0, 0.0], [2.8215, 2.8215, 0.0], [0.0, -0.0, 3.989917], [2.8215, 2.8215, 3.989917], [2.821659, -0.000217, 1.994958], [-0.000159, 2.821283, 1.994958], [2.821341, 0.000217, 5.984875], [0.000159, 2.821717, 5.984875]]}}], "superlattice": {"thicknesses_A": {"KTaO₃": 21.9, "Sr₀.₅Pb₀.₅Sn₀.₇₅Ti₀.₂₅O₃": 26.4}, "atoms_held": [1, 3, 6, 8, 11, 14, 17, 20, 23, 26, 29, 31, 34, 36, 39, 42, 45, 48, 51, 53, 56, 59, 63, 66, 70, 73, 76, 79, 82, 85, 89, 92, 95, 98, 102, 105, 108, 111, 115, 118], "structure_before_relaxing_A": {"symbols": ["O", "O", "O", "O", "O", "O", "O", "O", "O", "O", "O", "O", "O", "O", "O", "O", "O", "O", "O", "O", "O", "O", "O", "O", "O", "O", "O", "O", "O", "O", "O", "O", "O", "Ta", "Ta", "Ta", "Ta", "Ta", "Ta", "Ta", "Ta", "Ta", "Ta", "Ta", "K", "K", "K", "K", "K", "K", "K", "K", "K", "K", "K", "O", "O", "O", "O", "O", "O", "O", "O", "O", "O", "O", "O", "O", "O", "O", "O", "O", "O", "O", "O", "O", "O", "O", "O", "O", "O", "O", "O", "O", "O", "O", "O", "O", "O", "O", "O", "O", "O", "O", "Sn", "Sn", "Sn", "Sn", "Sn", "Sn", "Sn", "Sn", "Sn", "Sn", "Ti", "Ti", "Ti", "Sr", "Sr", "Sr", "Pb", "Pb", "Pb", "Sr", "Sr", "Sr", "Sr", "Pb", "Pb", "Pb"], "cell": [[5.643, 0.0, 0.0], [0.0, 5.643, 0.0], [0.049836, -0.129334, 48.387938]], "positions": [[1.460377, 1.28165, 48.387416], [1.410542, 1.410984, 7.979311], [1.410542, 1.410984, 15.959144], [4.232042, 1.410516, 7.980355], [4.232042, 1.410516, 15.960188], [1.460793, 4.10315, 48.387416], [1.410958, 4.232484, 7.979311], [1.410958, 4.232484, 15.959144], [4.232458, 4.232016, 7.980355], [4.232458, 4.232016, 15.960188], [5.643791, -5.2e-05, 1.994958], [5.643791, -5.2e-05, 9.974791], [5.643791, -5.2e-05, 17.954624], [2.820709, 2.821448, 1.994958], [2.820709, 2.821448, 9.974791], [2.820709, 2.821448, 17.954624], [1.410542, 1.410984, 3.990439], [1.410542, 1.410984, 11.970272], [1.410542, 1.410984, 19.950105], [4.232042, 1.410516, 3.989395], [4.232042, 1.410516, 11.969228], [4.232042, 1.410516, 19.949061], [1.410958, 4.232484, 3.990439], [1.410958, 4.232484, 11.970272], [1.410958, 4.232484, 19.950105], [4.232458, 4.232016, 3.989395], [4.232458, 4.232016, 11.969228], [4.232458, 4.232016, 19.949061], [5.642209, 5.2e-05, 5.984875], [5.642209, 5.2e-05, 13.964708], [2.822291, 2.821552, 5.984875], [2.822291, 2.821552, 13.964708], [2.822291, 2.821552, 21.944541], [-0.0, -0.0, -0.0], [5.643, -0.0, 7.979833], [5.643, -0.0, 15.959666], [2.8215, 2.8215, 7.979833], [2.8215, 2.8215, 15.959666], [5.643, -0.0, 3.989917], [5.643, -0.0, 11.96975], [5.643, -0.0, 19.949583], [2.8215, 2.8215, 3.989917], [2.8215, 2.8215, 11.96975], [2.8215, 2.8215, 19.949583], [2.821659, -0.000217, 1.994958], [2.821659, -0.000217, 9.974791], [2.821659, -0.000217, 17.954624], [5.642841, 2.821283, 1.994958], [5.642841, 2.821283, 9.974791], [5.642841, 2.821283, 17.954624], [2.821341, 0.000217, 5.984875], [2.821341, 0.000217, 13.964708], [5.643159, 2.821717, 5.984875], [5.643159, 2.821717, 13.964708], [5.643159, 2.821717, 21.944541], [1.138191, 1.676537, 23.762649], [1.153525, 1.636742, 31.899079], [1.168859, 1.596947, 40.035509], [3.929092, 1.094629, 24.012448], [3.944426, 1.054834, 32.148878], [3.95976, 1.015039, 40.285308], [3.925258, 1.104578, 0.0338], [1.721576, 4.528473, 23.944848], [1.73691, 4.488678, 32.081278], [1.752244, 4.448883, 40.217708], [4.512477, 3.946564, 24.194647], [4.527811, 3.906769, 32.331077], [4.543145, 3.866974, 40.467507], [4.508643, 3.956513, 0.215999], [0.200969, 0.159725, 26.017125], [0.216303, 0.11993, 34.153555], [0.231637, 0.080135, 42.289985], [2.63669, 2.68779, 26.059767], [2.652024, 2.647995, 34.196197], [2.667358, 2.6082, 42.332627], [1.562863, 1.305202, 28.238066], [1.578197, 1.265407, 36.374496], [1.593531, 1.225612, 44.510926], [4.275349, 1.480937, 28.004242], [4.290683, 1.441142, 36.140672], [4.306017, 1.401347, 44.277102], [1.390653, 4.10237, 28.089484], [1.405987, 4.062575, 36.225914], [1.421321, 4.02278, 44.362344], [4.103139, 4.278105, 27.85566], [4.118473, 4.23831, 35.99209], [4.133807, 4.198515, 44.12852], [5.449699, 5.463377, 21.940171], [5.465033, 5.423582, 30.076601], [5.480367, 5.383787, 38.213031], [5.495701, 5.343992, 46.349461], [3.029311, 2.895516, 30.033959], [3.044645, 2.855721, 38.170389], [3.059979, 2.815926, 46.306819], [5.646834, -0.009949, 23.978648], [5.662168, -0.049744, 32.115078], [5.677502, -0.089539, 40.251508], [2.825334, 2.811551, 23.978648], [2.840668, 2.771756, 32.115078], [2.856002, 2.731961, 40.251508], [2.8215, 2.8215, 0.0], [5.654501, -0.029847, 28.046863], [5.669835, -0.069642, 36.183293], [5.685169, -0.109437, 44.319723], [2.833001, 2.791653, 28.046863], [2.848335, 2.751858, 36.183293], [2.863669, 2.712063, 44.319723], [2.834679, -0.026881, 26.065508], [2.850013, -0.066676, 34.201938], [2.865347, -0.106471, 42.338368], [0.074126, 2.743136, 26.071211], [0.08946, 2.703341, 34.207641], [0.104794, 2.663546, 42.344071], [2.815989, 0.006983, 21.891788], [2.831323, -0.032812, 30.028218], [2.846657, -0.072607, 38.164648], [2.861991, -0.112402, 46.301078], [5.591876, 2.84017, 30.022515], [5.60721, 2.800375, 38.158945], [5.622544, 2.76058, 46.295375]]}, "structure_after_relaxing_A": {"symbols": ["O", "O", "O", "O", "O", "O", "O", "O", "O", "O", "O", "O", "O", "O", "O", "O", "O", "O", "O", "O", "O", "O", "O", "O", "O", "O", "O", "O", "O", "O", "O", "O", "O", "Ta", "Ta", "Ta", "Ta", "Ta", "Ta", "Ta", "Ta", "Ta", "Ta", "Ta", "K", "K", "K", "K", "K", "K", "K", "K", "K", "K", "K", "O", "O", "O", "O", "O", "O", "O", "O", "O", "O", "O", "O", "O", "O", "O", "O", "O", "O", "O", "O", "O", "O", "O", "O", "O", "O", "O", "O", "O", "O", "O", "O", "O", "O", "O", "O", "O", "O", "O", "Sn", "Sn", "Sn", "Sn", "Sn", "Sn", "Sn", "Sn", "Sn", "Sn", "Ti", "Ti", "Ti", "Sr", "Sr", "Sr", "Pb", "Pb", "Pb", "Sr", "Sr", "Sr", "Sr", "Pb", "Pb", "Pb"], "cell": [[5.643, 0.0, 0.0], [0.0, 5.643, 0.0], [0.049836, -0.129334, 48.387938]], "positions": [[1.384217, 1.301729, 48.200343], [1.410542, 1.410984, 7.979311], [1.407915, 1.411871, 15.950306], [4.232042, 1.410516, 7.980355], [4.231089, 1.411234, 15.957989], [1.510168, 4.211235, 48.258451], [1.410958, 4.232484, 7.979311], [1.408687, 4.233009, 15.955322], [4.232458, 4.232016, 7.980355], [4.2313, 4.232636, 15.96378], [5.671507, 0.022722, 1.978403], [5.643791, -5.2e-05, 9.974791], [5.653485, 0.009688, 17.947458], [2.785911, 2.802598, 2.033347], [2.820709, 2.821448, 9.974791], [2.805567, 2.812207, 17.947139], [1.404614, 1.403177, 4.013711], [1.410542, 1.410984, 11.970272], [1.440134, 1.377, 19.998031], [4.235142, 1.405153, 3.992153], [4.232042, 1.410516, 11.969228], [4.221387, 1.402923, 19.94514], [1.402053, 4.234421, 3.999875], [1.410958, 4.232484, 11.970272], [1.413071, 4.238035, 19.957871], [4.234242, 4.235499, 3.979587], [4.232458, 4.232016, 11.969228], [4.199051, 4.26222, 19.91916], [5.636215, -0.003409, 5.989513], [5.642209, 5.2e-05, 13.964708], [2.824508, 2.823781, 5.991878], [2.822291, 2.821552, 13.964708], [2.872203, 2.855014, 21.893005], [-0.010664, -0.003593, 0.019343], [5.643, 0.0, 7.979833], [5.645525, 0.004004, 15.949475], [2.8215, 2.8215, 7.979833], [2.822312, 2.82422, 15.954179], [5.644823, 0.007656, 4.009476], [5.643, 0.0, 11.96975], [5.637337, 0.011982, 19.940932], [2.81868, 2.826511, 3.972287], [2.8215, 2.8215, 11.96975], [2.824358, 2.840638, 19.950935], [2.822454, -0.001847, 1.994005], [2.821659, -0.000217, 9.974791], [2.82004, 0.006288, 17.927533], [5.63743, 2.821746, 1.988387], [5.642841, 2.821283, 9.974791], [5.643346, 2.826589, 17.942255], [2.821676, 0.000976, 5.985534], [2.821341, 0.000217, 13.964708], [5.641099, 2.823712, 5.986181], [5.643159, 2.821717, 13.964708], [5.636859, 2.835484, 21.979042], [1.21353, 1.609776, 23.905549], [1.153525, 1.636742, 31.899079], [1.17245, 1.594012, 40.057612], [3.967262, 1.122263, 23.980867], [3.944426, 1.054834, 32.148878], [3.960824, 1.015118, 40.285437], [4.18195, 1.314656, -0.091629], [1.702897, 4.499143, 23.950278], [1.73691, 4.488678, 32.081278], [1.753358, 4.449534, 40.223683], [4.449922, 4.015215, 24.160483], [4.527811, 3.906769, 32.331077], [4.545537, 3.865414, 40.451565], [4.315181, 4.199484, -0.019245], [0.157357, 0.137307, 26.029505], [0.216303, 0.11993, 34.153555], [0.20626, 0.062357, 42.293623], [2.669324, 2.70726, 26.082136], [2.652024, 2.647995, 34.196197], [2.700532, 2.626542, 42.337149], [1.593234, 1.268383, 28.214564], [1.578197, 1.265407, 36.374496], [1.675085, 1.14848, 44.463235], [4.31687, 1.528279, 28.021068], [4.290683, 1.441142, 36.140672], [4.40157, 1.484159, 44.300037], [1.334247, 4.051812, 28.089869], [1.405987, 4.062575, 36.225914], [1.346632, 3.941982, 44.371078], [4.045048, 4.329848, 27.900517], [4.118473, 4.23831, 35.99209], [4.074943, 4.264707, 44.196834], [5.585596, 5.601093, 21.887646], [5.476695, 5.431825, 30.0811], [5.480367, 5.383787, 38.213031], [5.572904, 5.449332, 46.359092], [3.007074, 2.888614, 30.03831], [3.044645, 2.855721, 38.170389], [3.010057, 2.777824, 46.285257], [5.65597, -0.014931, 23.983198], [5.662168, -0.049744, 32.115078], [5.676547, -0.091547, 40.249207], [2.834652, 2.810355, 24.01377], [2.840668, 2.771756, 32.115078], [2.859325, 2.73375, 40.249324], [2.811906, 2.82287, -0.01683], [5.64913, -0.032823, 28.053055], [5.669835, -0.069642, 36.183293], [5.691987, -0.115895, 44.324668], [2.844287, 2.801366, 28.060705], [2.848335, 2.751858, 36.183293], [2.857567, 2.703272, 44.326354], [2.829943, -0.009568, 26.054288], [2.850013, -0.066676, 34.201938], [2.865687, -0.103748, 42.332199], [0.103545, 2.725821, 26.050948], [0.08946, 2.703341, 34.207641], [0.103718, 2.65961, 42.331415], [2.80884, 0.027775, 22.001719], [2.831226, -0.03261, 30.031501], [2.846657, -0.072607, 38.164648], [2.873107, -0.143189, 46.337938], [5.608835, 2.832935, 30.009415], [5.60721, 2.800375, 38.158945], [5.611574, 2.708485, 46.283326]]}}, "run_times": ["r²SCAN relaxation of a strained layer in the DFT code, 4 runs (20 atoms): 20 to 94 s each on 16 vCPUs (AMD EPYC, Intel Xeon).", "r²SCAN bands and permittivity of a strained layer in the DFT code, 2 runs (20 atoms): 50 to 90 s each on 16 vCPUs (AMD EPYC).", "r²SCAN, HSE06, dielectric-dependent hybrid and spin–orbit levels of a strained layer in the DFT code, 2 runs (20 atoms): 105 to 288 s each on 16 vCPUs (AMD EPYC, Intel Xeon).", "r²SCAN relaxation of the superlattice (120 atoms): 223 s on 16 vCPUs (AMD EPYC)."]}